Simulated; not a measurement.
{"formula": "Sc6SiP2Te3", "space_group": "C2/m", "property": "Bader charges", "method": {"name": "r²SCAN, with Bader's analysis of the density", "program": "our DFT code", "known_error": "In our tests on over 100 crystals, our DFT code's and VASP's mean charges of an element differed by 0.01 e in the median, and by about 0.3 e at most, in perchlorates, where our DFT code's match a calculation with all the electrons."}, "notes": ["Sites are numbered by element in the order of the structure's list, and are given only where an element's atoms differ by 0.05 e or more.", "A Bader charge is not an oxidation state: in a salt it's usually smaller, and in an alloy it also counts how the atoms share the space.", "Our own script averages the atoms' charges, and gives any maximum of the density on a bond between two like atoms of a non-metal or metalloid to those atoms.", "Electrons between the atoms, as in an electride, count as an atom's unless the density has a maximum there.", "The values leave out spin–orbit coupling."], "values": {"mean_charges_e": {"Sc": 1.62, "Si": -1.98, "P": -1.93, "Te": -1.3}, "charges_of_unlike_sites_e": {"Sc1": 1.62, "Sc2": 1.65, "Sc3": 1.6}, "mean_basin_volumes_Å3": {"Sc": 11.6, "Si": 31.0, "P": 29.2, "Te": 36.2}}, "structure": {"cell": {"a": 17.492, "b": 3.933, "c": 8.066, "beta": 105.26}, "sites": [["Sc", "4i", 0.1586, 0, 0.1084], ["Sc", "4i", 0.1765, 0, 0.5607], ["Sc", "4i", 0.4911, 0, 0.7692], ["Si", "2a", 0, 0, 0], ["P", "4i", 0.3327, 0, 0.6646], ["Te", "2c", 0, 0, 0.5], ["Te", "4i", 0.333, 0, 0.1671]], "relaxed_in": "r²SCAN", "starting_structure": "a calculated one from the Alexandria database"}, "ground_state": {"method": "r²SCAN", "program": "our DFT code", "energy_above_hull_meV_per_atom": 33, "magnetic_order": "none"}, "run_times": {"this_property": ["Our DFT code, r²SCAN single point with Bader charges (12 atoms, 405 k-points): 17 s on 16 vCPUs (AMD EPYC)."]}}